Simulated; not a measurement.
{"series": "decomposition of an adsorbed fragment, as the site changes (reaction: SiH₂* → SiH* + H*; crystal: Ge; face: (001)-2×1; cover of the other sites: none)", "what_changes": "the site", "about": "These values are gathered from the members' own records, and the series may have further members that aren't given here. A pair of members is compared in the methods that have both. The methods disagree on it if two put it in opposite orders, each by more than any stated margin, and it's otherwise too close to tell if one is within that margin. Signs are counted likewise. A percentage is null where the mean size is within the margin. Agreement between methods doesn't show that they're right.", "quantities": [{"quantity": "the barrier from the lowest earlier minimum on the surface to the saddle, in eV", "methods_and_checks": ["Plane-wave PAW DFT on slabs in the DFT code, with no zero-point terms. A learned potential proposed the structures, r²SCAN+rVV10 converged them, and any other method is a single point on those. This sort of step missed our check against measurements. Against a barrier that we estimated from the measured lifetime of SiH₃ on Si(001) and an assumed prefactor, with zero-point terms added and the lowest of our mechanisms, r²SCAN+rVV10 was 0.34 eV too low (36% of its size). On the same structures the error was 0.34 eV (37%) in HSE06-D3(BJ), 0.53 eV (56%) in rev-vdW-DF2, 0.40 eV (43%) in RPBE. RPBE has no dispersion term, so can put a state that dispersion binds, as it does a large adsorbed molecule, far too high. The methods' agreement is therefore also counted without it."], "members": [{"member": "bridging neighbouring atoms of two dimers in one row (Ge and Ge)", "r²SCAN+rVV10": 1.12, "HSE06-D3(BJ)": 1.17, "rev-vdW-DF2": 1.06, "RPBE": 1.13}, {"member": "bridging the two atoms of one dimer (Ge and Ge)", "r²SCAN+rVV10": 1.35, "HSE06-D3(BJ)": 1.48, "rev-vdW-DF2": 1.17, "RPBE": 1.27}], "agreement": {"margin": 0.03, "all methods but RPBE": {"on_each_member's_sign": {"agree": 2, "disagree": 0}, "on_each_pair's_order": {"agree": 1, "disagree": 0}}, "all methods": {"on_each_member's_sign": {"agree": 2, "disagree": 0}, "on_each_pair's_order": {"agree": 1, "disagree": 0}}, "HSE06-D3(BJ) against r²SCAN+rVV10": {"on_each_member's_sign": {"agree": 2, "disagree": 0}, "on_each_pair's_order": {"agree": 1, "disagree": 0}, "mean_difference": 0.09, "mean_absolute_difference_as_percent_of_the_mean_size": 7.3, "mean_absolute_difference_in_changes_between_members_as_percent_of_their_mean_size": 34.8}, "rev-vdW-DF2 against r²SCAN+rVV10": {"on_each_member's_sign": {"agree": 2, "disagree": 0}, "on_each_pair's_order": {"agree": 1, "disagree": 0}, "mean_difference": -0.12, "mean_absolute_difference_as_percent_of_the_mean_size": 9.7, "mean_absolute_difference_in_changes_between_members_as_percent_of_their_mean_size": 52.2}, "RPBE against r²SCAN+rVV10": {"on_each_member's_sign": {"agree": 2, "disagree": 0}, "on_each_pair's_order": {"agree": 1, "disagree": 0}, "mean_difference": -0.035, "mean_absolute_difference_as_percent_of_the_mean_size": 3.6, "mean_absolute_difference_in_changes_between_members_as_percent_of_their_mean_size": 39.1}}}, {"quantity": "the largest rise on the whole way from the reactants to the products, any desorption included, in eV", "methods_and_checks": ["Plane-wave PAW DFT on slabs in the DFT code, with no zero-point terms. A learned potential proposed the structures, r²SCAN+rVV10 converged them, and any other method is a single point on those. This sort of step missed our check against measurements. Against a barrier that we estimated from the measured lifetime of SiH₃ on Si(001) and an assumed prefactor, with zero-point terms added and the lowest of our mechanisms, r²SCAN+rVV10 was 0.34 eV too low (36% of its size). On the same structures the error was 0.34 eV (37%) in HSE06-D3(BJ), 0.53 eV (56%) in rev-vdW-DF2, 0.40 eV (43%) in RPBE. RPBE has no dispersion term, so can put a state that dispersion binds, as it does a large adsorbed molecule, far too high. The methods' agreement is therefore also counted without it."], "members": [{"member": "bridging neighbouring atoms of two dimers in one row (Ge and Ge)", "r²SCAN+rVV10": 1.12, "HSE06-D3(BJ)": 1.17, "rev-vdW-DF2": 1.06, "RPBE": 1.13}, {"member": "bridging the two atoms of one dimer (Ge and Ge)", "r²SCAN+rVV10": 1.35, "HSE06-D3(BJ)": 1.48, "rev-vdW-DF2": 1.17, "RPBE": 1.27}], "agreement": {"margin": 0.03, "all methods but RPBE": {"on_each_member's_sign": {"agree": 2, "disagree": 0}, "on_each_pair's_order": {"agree": 1, "disagree": 0}}, "all methods": {"on_each_member's_sign": {"agree": 2, "disagree": 0}, "on_each_pair's_order": {"agree": 1, "disagree": 0}}, "HSE06-D3(BJ) against r²SCAN+rVV10": {"on_each_member's_sign": {"agree": 2, "disagree": 0}, "on_each_pair's_order": {"agree": 1, "disagree": 0}, "mean_difference": 0.09, "mean_absolute_difference_as_percent_of_the_mean_size": 7.3, "mean_absolute_difference_in_changes_between_members_as_percent_of_their_mean_size": 34.8}, "rev-vdW-DF2 against r²SCAN+rVV10": {"on_each_member's_sign": {"agree": 2, "disagree": 0}, "on_each_pair's_order": {"agree": 1, "disagree": 0}, "mean_difference": -0.12, "mean_absolute_difference_as_percent_of_the_mean_size": 9.7, "mean_absolute_difference_in_changes_between_members_as_percent_of_their_mean_size": 52.2}, "RPBE against r²SCAN+rVV10": {"on_each_member's_sign": {"agree": 2, "disagree": 0}, "on_each_pair's_order": {"agree": 1, "disagree": 0}, "mean_difference": -0.035, "mean_absolute_difference_as_percent_of_the_mean_size": 3.6, "mean_absolute_difference_in_changes_between_members_as_percent_of_their_mean_size": 39.1}}}, {"quantity": "the reaction energy, in eV", "methods_and_checks": ["Plane-wave PAW DFT on slabs in the DFT code, with no zero-point terms. A learned potential proposed the structures, r²SCAN+rVV10 converged them, and any other method is a single point on those. This sort of step missed our check against measurements. Against a barrier that we estimated from the measured lifetime of SiH₃ on Si(001) and an assumed prefactor, with zero-point terms added and the lowest of our mechanisms, r²SCAN+rVV10 was 0.34 eV too low (36% of its size). On the same structures the error was 0.34 eV (37%) in HSE06-D3(BJ), 0.53 eV (56%) in rev-vdW-DF2, 0.40 eV (43%) in RPBE. RPBE has no dispersion term, so can put a state that dispersion binds, as it does a large adsorbed molecule, far too high. The methods' agreement is therefore also counted without it."], "members": [{"member": "bridging neighbouring atoms of two dimers in one row (Ge and Ge)", "r²SCAN+rVV10": -0.26, "HSE06-D3(BJ)": -0.22, "rev-vdW-DF2": -0.13, "RPBE": -0.06}, {"member": "bridging the two atoms of one dimer (Ge and Ge)", "r²SCAN+rVV10": 0.31, "HSE06-D3(BJ)": 0.32, "rev-vdW-DF2": 0.23, "RPBE": 0.33}], "agreement": {"margin": 0.03, "all methods but RPBE": {"on_each_member's_sign": {"agree": 2, "disagree": 0}, "on_each_pair's_order": {"agree": 1, "disagree": 0}}, "all methods": {"on_each_member's_sign": {"agree": 2, "disagree": 0}, "on_each_pair's_order": {"agree": 1, "disagree": 0}}, "HSE06-D3(BJ) against r²SCAN+rVV10": {"on_each_member's_sign": {"agree": 2, "disagree": 0}, "on_each_pair's_order": {"agree": 1, "disagree": 0}, "mean_difference": 0.025, "mean_absolute_difference_as_percent_of_the_mean_size": 8.8, "mean_absolute_difference_in_changes_between_members_as_percent_of_their_mean_size": 5.3}, "rev-vdW-DF2 against r²SCAN+rVV10": {"on_each_member's_sign": {"agree": 2, "disagree": 0}, "on_each_pair's_order": {"agree": 1, "disagree": 0}, "mean_difference": 0.025, "mean_absolute_difference_as_percent_of_the_mean_size": 36.8, "mean_absolute_difference_in_changes_between_members_as_percent_of_their_mean_size": 36.8}, "RPBE against r²SCAN+rVV10": {"on_each_member's_sign": {"agree": 2, "disagree": 0}, "on_each_pair's_order": {"agree": 1, "disagree": 0}, "mean_difference": 0.11, "mean_absolute_difference_as_percent_of_the_mean_size": 38.6, "mean_absolute_difference_in_changes_between_members_as_percent_of_their_mean_size": 31.6}}}]}